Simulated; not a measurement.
{"formula": "Y4GePSe2", "space_group": "P2/m", "property": "orbital make-up of the electronic states", "method": {"name": "r²SCAN, with Löwdin's projections of the states", "program": "our DFT code", "known_error": "In our tests on 61 crystals, our DFT code and VASP agreed within 0.05 eV on a centre and 1 point on a share nine times in ten, but another choice of orbitals often changes a share by 10 to 60% of itself, and typically moves a centre by 0.1 eV, or by 0.3 for an early metal's d and 0.7 for a metal's p."}, "notes": ["Our DFT code projects the states on free atoms' orbitals, made orthogonal by Löwdin's method, and our own script averages over energy, so counts and shares are approximate.", "A shell's centre is the mean energy of the middle 80% of its filled states, over all its element's atoms, and its marks are the means around their 10% and 90% points. Its count includes its share of the bonds, so a formally empty shell has one too.", "Energies are from the Fermi level, and states are counted down to −17 eV. A shell may have gaps between its marks, so its centre is a mean and needn't be a level. Weight in a distant band can pull a mark far out, and the centre too.", "Densities of states are of both spins, and are converged to about 5%, except beside narrow peaks and in dips. Those at the Fermi level are averaged over about 0.1 eV, so beside a steep edge they take in its tail.", "The rest of the states lies in shells that aren't named, such as most elements' outer s, or in no orbital, as between the atoms. Most metals' empty p shells aren't projected on, so their neighbours' counts and shares take in part of that weight.", "The d shell of Y is wide enough to take in part of the neighbours' states, so its weight in the filled states and at the Fermi level can be too high.", "These states are calculated without spin–orbit coupling, which would split Se 4p."], "structure": {"cell": {"a": 7.068, "b": 4.082, "c": 7.126, "beta": 109.32}, "sites": [["Y", "2m", 0.257, 0, 0.7687], ["Y", "2n", 0.2456, 0.5, 0.2342], ["Ge", "1a", 0, 0, 0], ["P", "1e", 0.5, 0.5, 0], ["Se", "1f", 0, 0.5, 0.5], ["Se", "1g", 0.5, 0, 0.5]], "relaxed_in": "r²SCAN", "starting_structure": "a calculated one from the Alexandria database"}, "values": {"filled_shells": {"Y 4d": {"electrons_per_atom": 2.0, "centre_eV": null, "lower_mark_eV": null, "upper_mark_eV": -0.9}, "Ge 4s": {"electrons_per_atom": 1.3, "centre_eV": -8.43, "lower_mark_eV": -8.7, "upper_mark_eV": -7.3}, "Ge 4p": {"electrons_per_atom": 3.3, "centre_eV": -1.91, "lower_mark_eV": -3.5, "upper_mark_eV": -1.3}, "P 3p": {"electrons_per_atom": 4.0, "centre_eV": -3.25, "lower_mark_eV": -4.4, "upper_mark_eV": -2.4}, "Se 4p": {"electrons_per_atom": 4.7, "centre_eV": -4.6, "lower_mark_eV": -5.5, "upper_mark_eV": -3.3}}, "states_at_the_fermi_level_per_eV_per_atom": 0.22, "mean_states_per_eV_per_atom_in_ranges_from_the_fermi_level": {"−1.5 to 0 eV": 0.18, "−0.3 to 0 eV": 0.19, "0 to 0.3 eV": 0.3, "0 to 1.5 eV": 0.41}, "shares_at_the_fermi_level_percent": {"Y 4d": 81, "Se 4p": 6, "Ge 4p": 5, "P 3p": 3, "the rest": 5}, "states_at_the_fermi_level_per_eV_per_atom_of_its_element": {"Y 4d": 0.36, "Ge 4s": 0.002, "Ge 4p": 0.095, "P 3p": 0.05, "Se 4p": 0.051}}, "ground_state": {"method": "r²SCAN", "program": "our DFT code", "energy_above_hull_meV_per_atom": 0, "magnetic_order": "none"}, "notes_on_the_results": {"notes": ["Part of Y 4d lies far down, among the s bands, which pull its lower mark down to −9.2 eV, and can pull its centre too, which comes out at −3.41 eV, so neither is given as a value.", "Within 1.5 eV of the Fermi level the density of states, per eV and atom and averaged over about 0.1 eV, is highest (0.60) at the upper end of that range. Within 1.5 eV of the Fermi level it is lowest (0.067) at −0.80 eV."]}, "run_times": {"this_property": ["Our DFT code, r²SCAN single point with density of states (8 atoms, 324 k-points, 1,600-point k-mesh for the density of states): 32 s on 16 vCPUs (AMD EPYC)."]}}